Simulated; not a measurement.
{"formula": "PdTe2", "space_group": "C2/m", "property": "band gap", "method": {"name": "HSE06, without phonons or spin–orbit coupling, but for the values that name the coupling", "program": "dft", "known_error": "In our tests HSE06 closed several narrow gaps, of up to 0.3 eV, and an optical one of 0.75 eV. A zero can also be false where the real crystal has a lower symmetry."}, "notes": ["The calculation keeps the crystal's symmetry, so it could miss a gap that needs orbitals or charges to order, or atoms to pair."], "structure": {"cell": {"a": 20.728, "b": 4.081, "c": 5.35, "beta": 90.48}, "sites": [["Pd", "2a", 0, 0, 0], ["Pd", "4i", 0.3373, 0, 0.5123], ["Te", "4i", 0.1216, 0, 0.1986], ["Te", "4i", 0.2164, 0, 0.754], ["Te", "4i", 0.4565, 0, 0.2898]], "relaxed_in": "r²SCAN+rVV10", "starting_structure": "a calculated one from the Alexandria database"}, "values": {"band_gap_eV": 0.0, "band_gap_with_spin_orbit_eV": 0.0}, "measured": ["Measured on PdTe2 (C6, P-3m1): band gap 0 eV (a metal, no gap)."], "ground_state": {"method": "r²SCAN+rVV10", "program": "dft", "energy_above_hull_meV_per_atom": 36, "band_gap_eV": 0.0, "band_gap_with_spin_orbit_eV": 0.0, "magnetic_order": "none"}, "notes_on_the_results": {"notes": ["When HSE06 is made self-consistent with spin–orbit coupling, there is still no gap.", "The remaining notes are on the crystal's structure and ground state.", "The crystal lies 36 meV per atom above another structure of this formula, a measured one (COD 2004955) in space group P-3m1."]}, "run_times": {"this_property": ["HSE06 single point with band energies (9 atoms, 64 k-points, bands at 9 k-points): 3.2 min on 16 vCPUs (AMD EPYC).", "HSE06 single point (9 atoms, 64 k-points): 94 s on 16 vCPUs (AMD EPYC).", "r²SCAN+SOC single point with band energies (9 atoms, 120 k-points, with a search for the band edges over many further k-points): 27 s on 16 vCPUs (AMD EPYC).", "HSE06+SOC single point with band energies (9 atoms, 64 k-points, bands at 4 k-points): 9.6 min on 32 vCPUs (AMD EPYC).", "r²SCAN single point (9 atoms, 48 k-points): 10 s on 4 vCPUs (AMD EPYC).", "r²SCAN single point (9 atoms, 400 k-points): 15 s on 16 vCPUs (AMD EPYC).", "r²SCAN single point with band energies (9 atoms, 200 k-points, bands at 264 k-points): 20 s on 16 vCPUs (AMD EPYC).", "Together these used 6.7 vCPU-hours."]}}